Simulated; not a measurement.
{"formula": "ZrTiRh2", "space_group": "P4/mmm", "property": "relaxed structure and formation energy", "method": {"name": "r²SCAN", "program": "dft", "known_error": "On alloys and other crystals with few anions or none in our tests, it missed measured formation enthalpies by 0.05 eV per atom and volumes by 1.5% on average. Its competing phases and elements may have used any of our builds. Put on one zero, their energies agreed within 0.13 meV per atom in nine of ten, but about one magnetic run in fifty ended in another state."}, "notes": ["A learned potential took the relaxation's first steps, and DFT finished it. No distortion of lower symmetry was looked for, except any that an order of spins or orbitals brings, so the crystal may be unstable against one.", "The hull is built from a list of measured and predicted phases of these elements, in the same method. Most of those were relaxed by a learned potential and then loosely by DFT, which in a few left the potential's cell as it was.", "In our tests the cohesive energies of 22 transition metals missed by 0.4 eV per atom on average, and a compound carries its elements' errors in proportion.", "The states at the Fermi level are averaged over about 0.1 eV.", "The formation energy is relative to ω-Zr (lower in r²SCAN than its usual form), ω-Ti (lower in r²SCAN than its usual form) and fcc Rh."], "values": {"formation_energy_eV_per_atom": -0.818, "energy_above_hull_meV_per_atom": 55, "cohesive_energy_eV_per_atom": 6.13, "band_gap_eV": 0.0, "states_at_fermi_level_per_eV_per_atom": 0.89, "unenhanced_sommerfeld_coefficient_mJ_per_K2_per_mol_of_atoms": 2.1, "density_g_per_cm3": 8.9, "volume_Å3_per_atom": 16.08, "magnetic_order": "none", "dimensions_of_bonding": 3, "is_polar": false, "nearest_neighbours_Å": {"Ti–Rh": 2.62, "Zr–Rh": 2.93}, "neighbours": {"Zr": "8 Rh at 2.93 Å, 4 Zr at 3.02 Å and 2 Ti at 3.53 Å", "Ti": "8 Rh at 2.62 Å, 4 Ti at 3.02 Å and 2 Zr at 3.53 Å", "Rh": "4 Ti at 2.62 Å, 4 Zr at 2.93 Å and 5 Rh (4 at 3.02 and 1 at 3.05 Å)"}, "lowest_mixture_of_other_formulas": [{"formula": "Zr2TiRh3", "space_group": "Immm", "share_of_atoms": 0.75, "formation_energy_eV_per_atom": -0.881, "structure_is_from": "Alexandria"}, {"formula": "TiRh", "space_group": "Cmcm", "share_of_atoms": 0.25, "formation_energy_eV_per_atom": -0.814, "structure_is_by_analogy": true}], "energy_above_that_mixture_meV_per_atom": 46}, "structure": {"cell": {"a": 3.017, "c": 7.065}, "sites": [["Zr", "1a", 0, 0, 0], ["Ti", "1b", 0, 0, 0.5], ["Rh", "2h", 0.5, 0.5, 0.2844]], "relaxed_in": "r²SCAN", "before_relaxation": {"source": "a calculated one from the Alexandria database", "space_group": "P4/mmm", "cell": {"a": 3.026, "c": 7.152}, "sites": [["Zr", "1a", 0, 0, 0], ["Ti", "1b", 0, 0, 0.5], ["Rh", "2h", 0.5, 0.5, 0.284]]}}, "notes_on_the_results": {"notes": ["The crystal lies 55 meV per atom above another structure of this formula, one built by analogy with a form of HfZrRh₂, in space group Cmcm. That structure has a formation energy of −0.874 eV per atom and 16.5 Å³ per atom, and is listed with 8 atoms in its primitive cell. On its own mesh of k-points, that structure's gap is zero in r²SCAN.", "No lower state came from starting with parallel or opposed spins. The first, coarse run had moments, which died in the relaxation."]}, "run_times": {"relaxation_and_ground_state": ["The learned potential PET-MAD, first guess at the structure, which DFT may not use (4 atoms): 9 s on 4 vCPUs (AMD EPYC).", "r²SCAN single point, 17 runs: from 5 s (4 atoms, 486 k-points, light settings) to 40 s (8 atoms, 256 k-points, spin-polarised, light settings) on 4 vCPUs (Intel Xeon), summing to 3.8 min.", "r²SCAN single point (8 atoms, 1,734 k-points, spin-polarised): 22 s on 16 vCPUs (AMD EPYC).", "r²SCAN relaxation, 2 runs (4 atoms, 576 k-points, spin-polarised, 6 steps): 26 s each on 4 vCPUs (Intel Xeon).", "r²SCAN relaxation, 3 runs: from 10 s (4 atoms, 3,468 k-points, 5 steps) to 27 s (8 atoms, 1,734 k-points, spin-polarised, 4 steps) on 16 vCPUs, summing to 49 s.", "r²SCAN single point with band energies (4 atoms, 648 k-points, bands at 288 k-points): 10 s on 4 vCPUs (Intel Xeon).", "Together these used 39 vCPU-minutes."]}}